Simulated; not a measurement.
{"formula": "Cs2Li2PbBr6", "space_group": "C2/m", "property": "refractive index and optical absorption", "method": {"name": "r²SCAN+rVV10 by independent particles, moved to HSE06's gap, without excitons, local fields, phonons or spin–orbit coupling", "program": "dft", "known_error": "In our tests on 54 crystals with direct gaps over 1.2 eV, it missed the refractive index measured below the gap by 3% on average, while Abbe numbers were about a quarter too high, and absorption near the edge was often only half the measured."}, "notes": ["If p, d or f levels of Pb form a band edge, spin–orbit coupling mixes them, which can shrink the spread between polarisations.", "The onsets share the error of HSE06's gap. In our tests on ten halides of Tl or Pb, HSE06 without spin–orbit coupling missed the measured gap by 0.3 eV on average, either way.", "In our tests on five halides of Tl or Pb, HSE06's gap with the coupling was 0.4 to 1.0 eV narrower than the measured one.", "Coordinates of k are in the reciprocal axes of the conventional cell.", "The remaining notes are on the crystal's structure and ground state.", "Without spin–orbit coupling, the gap in r²SCAN+rVV10 of a halide of Tl or Pb is typically about 10% too narrow.", "With spin–orbit coupling a gap in r²SCAN+rVV10 is usually too narrow, so it needn't be nearer the real one than the gap without."], "caution": "Some of these results are doubtful; see the notes after them.", "structure": {"cell": {"a": 13.736, "b": 7.898, "c": 8.208, "beta": 116.56}, "sites": [["Cs", "4i", 0.2184, 0, 0.6893], ["Li", "4i", 0.4359, 0, 0.2585], ["Pb", "2a", 0, 0, 0], ["Br", "4i", 0.2435, 0, 0.1508], ["Br", "8j", 0.0434, 0.251, 0.2996]], "relaxed_in": "r²SCAN+rVV10", "starting_structure": "a calculated one from the Alexandria database"}, "values": {"refractive_index_at_long_wavelengths": 1.79, "electronic_permittivity": 3.21, "refractive_index_at_589_nm": 1.84, "refractive_index_at_589_nm_by_polarisation": {"at 11° from a": 1.82, "along b": 1.83, "at 37° from c": 1.87}, "birefringence_at_long_wavelengths": 0.039, "birefringence_at_589_nm": 0.046, "abbe_number": 23, "onset_of_direct_absorption_at_1_per_μm_eV": 4.67, "onset_above_band_gap_eV": 0.26, "onset_of_direct_absorption_at_10_per_μm_eV": 4.81, "direct_absorption_at_589_nm_per_μm": 0, "efficiency_of_an_ideal_solar_cell_0.5_μm_thick_by_direct_absorption_percent": 0.0}, "ground_state": {"method": "r²SCAN+rVV10", "program": "dft", "energy_above_hull_meV_per_atom": 65, "magnetic_order": "none"}, "notes_on_the_results": {"notes": ["Every transition is moved up by 0.49 eV, which makes the least direct gap 4.67 eV, as in HSE06. The band gap in HSE06 is 4.42 eV, and without phonons nothing is absorbed between the two.", "The transition across r²SCAN+rVV10's least direct gap, at the zone-boundary point k = (0.5, 0.5, 0), is allowed: its Kane energy 2|p|²/m is 1.56 eV, as a mean over polarisations.", "Some polarisation reaches 1 per μm at 4.67 eV, and at 4.79 eV all of them do, a spread of 0.11 eV. The first polarisation lies along b and the last at 51° from c, 90° apart.", "Up to 12 eV, the mean ε₂, smoothed by 0.1 eV, has peaks of 4.0 at 6.4 eV and 3.5 at 8.4 eV.", "Spin–orbit coupling, which is left out, narrows the least direct gap by 0.55 eV, and may move the onsets by as much."]}, "run_times": {"this_property": ["HSE06 single point with band energies (11 atoms, 16 k-points, bands at 6 k-points): 15 s on 16 vCPUs (Intel Xeon).", "r²SCAN+rVV10 single point with independent-particle optics (11 atoms, 48 k-points, 108 bands, k·p interpolation between the k-points): 65 s on 4 vCPUs (Intel Xeon).", "r²SCAN+rVV10 single point with independent-particle optics (11 atoms, 48 k-points, 1 k-point for the optics, 32 empty bands): 43 s on 4 vCPUs (Intel Xeon).", "Together these used 11 vCPU-minutes."]}}